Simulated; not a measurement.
{"formula": "La4O4S3", "space_group": "Amm2", "property": "large polarons", "method": {"name": "r²SCAN, by Fröhlich's model and Feynman's solution of it, from the band masses, the Born charges and the vibrations at Γ", "program": "dft", "known_error": "In our tests on six simple semiconductors and halides, the electrons' coupling lay within 20% of the value that follows from measurements in five (listed by Devreese, arXiv:cond-mat/0004497) and was half of it in CuCl (whose measured phonon we took from memory), and holes, edges of d or f bands and compounds of Pb, Bi or Po weren't tested."}, "notes": ["Masses are in electron masses, at the polar phonons' energy from each band edge, and α is the Fröhlich coupling. The model leaves out short-range forces, which can trap a carrier whatever its α.", "Here k is in the reciprocal vectors of the cell that is given.", "The remaining notes are on the crystal's structure and ground state.", "The gap in r²SCAN is typically 20 to 30% too narrow, by our tests."], "values": {"electron_frohlich_coupling": 2.01, "electron_polaron_binding_meV": 95, "electron_polaron_mass_m_e": 0.89, "hole_frohlich_coupling": 3.35, "hole_polaron_binding_meV": 157, "hole_polaron_mass_m_e": 4.3, "mean_longitudinal_polar_phonon_meV": 45}, "structure": {"cell": {"a": 8.478, "b": 4.038, "c": 12.91}, "sites": [["La", "2a", 0, 0, 0], ["La", "2b", 0.5, 0, 0.0188], ["La", "4c", 0.2349, 0, 0.6938], ["O", "2a", 0, 0, 0.5921], ["O", "2b", 0.5, 0, 0.6209], ["O", "4c", 0.2435, 0, 0.0922], ["S", "2a", 0, 0, 0.3158], ["S", "4c", 0.3732, 0, 0.3573]], "relaxed_in": "r²SCAN", "starting_structure": "a calculated one, made by putting other elements into a structure from the Materials Project or the Crystallography Open Database and relaxing it with the learned potential PET-OMat"}, "ground_state": {"method": "r²SCAN", "program": "dft", "energy_above_hull_meV_per_atom": 1, "magnetic_order": "none"}, "notes_on_the_results": {"notes": ["ε∞ is 5.35 and ε₀ is 17.9, and 1/ε∞ − 1/ε₀, as a mean over directions, is 0.131. The longitudinal polar modes that screen most lie between 24 and 63 meV.", "Electrons, at the zone-boundary point k = (0.5, 0, 0): the conductivity mass is 0.51, and α uses ⟨√m⟩² = 0.72. Summed over the polar modes, α is 2.01, and with a mean phonon of 46 meV the length √(ħ/2mω) is 10.7 Å. The polaron is bound by 95.1 meV, and its mass is 0.89. With the band's anisotropy, the coupling adds to the polaron's mass, to first order, as α = 2.84 would in a round band. By direction and band, the masses run from about 0.20 to 2.3 or more, so one mass stands for them only roughly.", "Holes, at the zone-boundary point k = (0.5, 0, 0): the conductivity mass is 1.7, and α uses ⟨√m⟩² = 2.1. Summed over the polar modes, α is 3.35, and with a mean phonon of 45 meV the length √(ħ/2mω) is 6.4 Å. The polaron is bound by 157 meV, and its mass is 4.3. With the band's anisotropy, the coupling adds to the polaron's mass, to first order, as α = 4.24 would in a round band. By direction and band, the masses run from about 0.76 to 4.7 or more, so one mass stands for them only roughly.", "Each band within 0.12 eV of an edge is calculated out to 0.4 Å⁻¹ from it, and interpolated smoothly between the calculated directions. The conductivity mass is from the carriers' mean squared speed in those bands, by Boltzmann's weights. Their kT is set to two fifths of the phonons' energy, so that a parabolic band's current would be carried at that energy.", "For the coupling and the range of masses, a band is taken as a parabola in each direction, which understates α and the polaron's mass where it flattens further out. Where it doesn't reach the phonons' energy, the parabola is fitted where it comes nearest to that, and is rough. In the coupling, a split-off band counts by its Boltzmann factor at 300 K, or is left out if it's over 0.04 eV away and flat in some direction. A polaron's mass is the conductivity mass times the factor that Feynman's whole solution gives for the ellipsoid that best fits its band."]}, "run_times": {"this_property": ["r²SCAN DFPT Γ-point phonons, permittivity and Born charges with their ground state (11 atoms, 80 k-points, 300-point k-mesh for the density and further k-points of its own for the field's response): 77 s on 16 vCPUs (AMD EPYC).", "r²SCAN single point with band energies (11 atoms, 48 k-points, bands at 56 k-points): 32 s on 4 vCPUs (AMD EPYC).", "Together these used 23 vCPU-minutes."]}}